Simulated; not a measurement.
{"formula": "ZnCr2Se2S2", "space_group": "F-43m", "property": "Bader charges", "method": {"name": "r²SCAN, with Bader's analysis of the density", "program": "our DFT code", "known_error": "In our tests on over 100 crystals, our DFT code's and VASP's mean charges of an element differed by 0.01 e in the median, and by about 0.3 e at most, in perchlorates, where our DFT code's match a calculation with all the electrons."}, "notes": ["Sites are numbered by element in the order of the structure's list, and are given only where an element's atoms differ by 0.05 e or more.", "A Bader charge is not an oxidation state: in a salt it's usually smaller, and in an alloy it also counts how the atoms share the space.", "Our own script averages the atoms' charges, and gives any maximum of the density on a bond between two like atoms of a non-metal or metalloid to those atoms.", "The remaining notes are on the crystal's structure and ground state.", "r²SCAN can choose the wrong magnetic order, or give one to a crystal that really has none."], "caution": "The crystal's structure or ground state is in some doubt; see the notes after the results.", "structure": {"cell": {"a": 10.255}, "sites": [["Zn", "4a", 0, 0, 0], ["Zn", "4c", 0.25, 0.25, 0.25], ["Cr", "16e", 0.6199, 0.6199, 0.6199], ["Se", "16e", 0.8652, 0.8652, 0.8652], ["S", "16e", 0.3839, 0.3839, 0.3839]], "relaxed_in": "r²SCAN", "starting_structure": "a calculated one from the Materials Project"}, "values": {"mean_charges_e": {"Zn": 0.91, "Cr": 1.36, "Se": -0.81, "S": -1.0}, "charges_of_unlike_sites_e": {"Zn1": 0.82, "Zn2": 0.99}, "mean_basin_volumes_Å3": {"Zn": 14.1, "Cr": 10.1, "Se": 26.1, "S": 24.1}}, "ground_state": {"method": "r²SCAN", "program": "our DFT code", "energy_above_hull_meV_per_atom": 11, "magnetic_order": "antiferromagnetic"}, "notes_on_the_results": {"notes": ["The remaining notes are on the crystal's structure and ground state.", "In its magnetic order, a distortion strains the crystal by up to 0.3% and shifts atoms by up to 0.01 Å, which is averaged out in the structure that is given.", "Without a U, the gap in r²SCAN of a compound with moments on an open d shell can be several times too narrow."]}, "run_times": {"this_property": ["Our DFT code, r²SCAN single point with Bader charges (28 atoms, 108 k-points, spin-polarised): 90 s on 16 vCPUs (AMD EPYC)."]}}